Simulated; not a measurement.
{"formula": "Sr2FeSbO6", "space_group": "I4/m", "property": "orbital make-up of the electronic states", "method": {"name": "r²SCAN+U (U = 2.5 eV on Fe), with Löwdin's projections of the states", "program": "our DFT code", "known_error": "In our tests on eleven compounds of Cr to Ni, VASP's U, which acts on other orbitals than our DFT code's, gave the d states 1 to 9 points more of the valence edge, in one made the lowest empty state another band's, and moved the d states' centre up by up to 0.4 eV and the anion's p down by up to 0.6 in the five where those were compared, while another choice of orbitals often changes a share by 10 to 60% of itself."}, "notes": ["Our DFT code projects the states on free atoms' orbitals, made orthogonal by Löwdin's method, and our own script averages over energy, so counts and shares are approximate.", "A shell's centre is the mean energy of the middle 80% of its filled states, over all its element's atoms, and its marks are the means around their 10% and 90% points. Its count includes its share of the bonds, so a formally empty shell has one too.", "What a shell has below the lowest energy that is counted, as in the 2s bands of N, O and F, is left out, so its count can be short.", "Energies are from the valence-band top, and states are counted down to −12 eV, or −17 for Sb 5s. A shell may have gaps between its marks, so its centre is a mean and needn't be a level. Weight in a distant band can pull a mark far out, and the centre too.", "The U lowers the filled states of the shell that it acts on and raises the empty ones, so these figures depend on its size.", "The shares of the highest filled and the lowest empty state are means over any states that are degenerate with them. Those within 0.3 eV can differ, since a flatter band nearby can outweigh that state.", "The rest of the states lies in shells that aren't named, such as most elements' outer s, or in no orbital, as between the atoms. Most metals' empty p shells aren't projected on, so their neighbours' counts and shares take in part of that weight.", "The empty d shell of Sr is projected on for the shares, and not for the counts.", "The d shell of Sr is wide enough to take in part of the neighbours' states, so its weight in the filled states can be too high.", "These states are calculated without spin–orbit coupling, which would split Sb 5p.", "The remaining notes are on the crystal's structure and ground state.", "In our tests on oxides, the gap in r²SCAN with a U missed measured ones by 0.5 eV on average, and was about as often too wide as too narrow.", "r²SCAN+U can choose the wrong magnetic order, or give one to a crystal that really has none."], "values": {"filled_shells": {"Fe 3d": {"electrons_per_atom": 5.6, "centre_eV": -5.74, "lower_mark_eV": -7.1, "upper_mark_eV": -1.9}, "Sb 5s": {"electrons_per_atom": 0.6, "centre_eV": -8.27, "lower_mark_eV": -8.8, "upper_mark_eV": -5.4}, "Sb 5p": {"electrons_per_atom": 1.0, "centre_eV": -4.79, "lower_mark_eV": -6.4, "upper_mark_eV": -2.3}, "O 2p": {"electrons_per_atom": 5.2, "centre_eV": -2.27, "lower_mark_eV": -5.5, "upper_mark_eV": -0.7}}, "shares_within_0.3_eV_of_the_valence_band_top_percent": {"O 2p": 83, "Fe 3d": 13, "Sr 4d": 1, "the rest": 3}, "shares_within_0.3_eV_of_the_conduction_band_bottom_percent": {"Fe 3d": 88, "O 2p": 9, "Sr 4d": 1, "Sb 5s": 1, "the rest": 1}, "shares_of_the_highest_filled_state_percent": {"O 2p": 79, "Fe 3d": 18, "the rest": 3}, "shares_of_the_lowest_empty_state_percent": {"Fe 3d": 71, "Sb 5s": 13, "O 2p": 11, "the rest": 6}}, "structure": {"cell": {"a": 5.582, "c": 8.003}, "sites": [["Sr", "4d", 0, 0.5, 0.25], ["Fe", "2a", 0, 0, 0], ["Sb", "2b", 0, 0, 0.5], ["O", "4e", 0, 0, 0.2524], ["O", "8h", 0.2152, 0.2891, 0]], "relaxed_in": "r²SCAN+U (U = 2.5 eV on Fe)", "starting_structure": "a calculated one from the Open Quantum Materials Database"}, "ground_state": {"method": "r²SCAN+U", "program": "our DFT code", "energy_above_hull_meV_per_atom": 0, "magnetic_order": "antiferromagnetic"}, "run_times": {"this_property": ["Our DFT code, r²SCAN+U single point with density of states, 2 runs (20 atoms, 75 k-points, 700-point k-mesh for the density of states, spin-polarised): 33 to 40 s each on 16 vCPUs (AMD EPYC).", "Of these, the runs added for the analysis of the shells (methods run: r²SCAN+U) used 8.8 vCPU-minutes.", "Of these, the runs added for the analysis of the band edges (methods run: r²SCAN+U) used 11 vCPU-minutes.", "A calculation may also rest on runs that weren't added for it."]}}